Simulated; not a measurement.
{"formula": "MgZnSe2", "space_group": "P-4m2", "property": "a dopant's or impurity's charge states, levels and formation energy", "of": {"defect": "V on Mg's site"}, "series": ["Guests on Mg's site in MgZnSe2 (P-4m2)", "V on Mg's site in different crystals"], "results": {"r²SCAN+rVV10": {"method": {"name": "r²SCAN+rVV10 supercell at one k-point, searched from several starting structures in PBEsol, corrected for its size, and set against HSE06's band edges, with the energies of the states that are stable or nearly so from a larger supercell of 96 atoms", "program": "VASP 6.6.1 for the supercells and the alignment of the band edges, and our DFT code for the host's permittivities, gap in HSE06 and competing phases, with our own scripts for the search, the relaxations and the size correction", "known_error": "As it's run here, against 45 measured levels of 3d metals on a site (19 in Si or Ge), this method was 0.21 eV off on average, or 17% of the gap (101% at worst), and mostly too high, where guessing mid-gap is 24% off. Any that it didn't find in the gap (8) count as at its edge. That missed our pass mark, since it often mistook the change from one guest to another. As it's run here, 30 levels of 3d metals were 0.19 eV from measured ones on average, or 22% of their mean depth, and mostly too high. Any that it didn't find in the gap (1) count as at its edge. The tests of the method as it's run here weren't blind: the calculation, and our rules for which values count, were refined after results on those cases had been seen, though nothing was fitted to them. With earlier builds and no larger supercell, a blind test passed our mark on 28 levels of Ti to Cu, nearly all in tetrahedral semiconductors, whose depths were 0.18 eV from measured ones on average (21% of the mean depth), though both in gaps of over 3.5 eV were 0.8 eV too high. Formation energies were checked only for 8 interstitial 3d metals in Si, and were 0.43 eV (16%) from measured ones on average, and mostly too low.", "formation_energies": "They are VASP's, all lowered by 0.07 eV, which is our DFT code's difference from it on single points at a charge of +1, each with its own elements. That is because VASP's PAW files here are lighter."}, "values": {"host_band_gap_in_HSE06_eV": 2.94, "stable_charges": [2, 1, 0], "transition_levels": [{"charges": "+2/+1", "above_valence_band_eV": 0.07, "below_conduction_band_eV": 2.87}, {"charges": "+1/0", "above_valence_band_eV": 1.79, "below_conduction_band_eV": 1.15}], "formation_energy_with_fermi_level_at_valence_band_top_eV": {"+3": -0.34, "+2": -0.69, "+1": -0.62, "0": 1.17, "-1": 4.52}, "formation_energy_with_fermi_level_in_mid_gap_eV": 0.85, "growth_for_these_energies": {"favours_the_defect": "most", "chemical_potentials_from_elements_at_0_K_eV": {"V": -1.16, "Mg": -1.95}, "in_equilibrium_with": ["the phases into which the crystal would decompose, in its place", "solid VSe from the Materials Project", "solid MgSe from the Materials Project"]}, "unpaired_electrons": {"+2": 1, "+1": 2, "0": 3}}, "bader_charges": {"method": "Bader's partition of r²SCAN+rVV10's density in our DFT code, on VASP's structures and spins, in units of e. They are usually much smaller than formal charges.", "by_the_cell's_charge": {"+2": {"guest": 1.49, "atom_that_it_replaces": 1.65, "nearest_neighbours": [{"element": "Se", "count": 4, "mean_charge": -0.97, "in_the_perfect_crystal": -1.25}]}, "+1": {"guest": 1.43, "atom_that_it_replaces": 1.65, "nearest_neighbours": [{"element": "Se", "count": 4, "mean_charge": -1.07, "in_the_perfect_crystal": -1.25}]}, "0": {"guest": 1.24, "atom_that_it_replaces": 1.65, "nearest_neighbours": [{"element": "Se", "count": 4, "mean_charge": -1.14, "in_the_perfect_crystal": -1.25}]}}}, "second_code": {"method": "Our DFT code repeated the stable states in r²SCAN+rVV10 as single points on VASP's structures and spins, with its own PAW files and its own energies of the elements. It then searched each for a lower electronic state, with the spin free and the atoms held. The structures, the band edges, any change in a larger supercell and any hydrogen-like estimate are taken from the first calculation, so those aren't checked.", "levels_above_valence_band": {"(+2/+1)": {"VASP_eV": 0.07, "dft_eV": 0.07, "difference_as_percent_of_the_gap": 0.2}, "(+1/0)": {"VASP_eV": 1.79, "dft_eV": 1.8, "difference_as_percent_of_the_gap": 0.1}}, "formation_energy_from_the_elements_in_mid_gap": {"VASP_eV": 1.71, "dft_eV": 1.64, "difference_as_percent": -4.0}, "search_by_charge": {"+2": "It found no state more than 0.05 eV lower.", "+1": "It found no state more than 0.05 eV lower.", "0": "It found no state more than 0.05 eV lower."}}}, "HSE06": {"method": {"name": "HSE06 supercell at one k-point, with the atoms relaxed from where r²SCAN+rVV10 left them after a search in PBEsol, and corrected for its size, with r²SCAN+rVV10's changes of energy in a larger supercell of 96 atoms", "program": "Our DFT code, after the semilocal runs in VASP 6.6.1, with our own scripts for the search, the relaxations and the size correction", "known_error": "As it's run here, against 45 measured levels of 3d metals on a site (19 in Si or Ge), this method was 0.18 eV off on average, or 16% of the gap (101% at worst), where guessing mid-gap is 24% off. Any that it didn't find in the gap (7) count as at its edge. That missed our pass mark, since it often mistook the change from one guest to another. As it's run here, 30 levels of 3d metals were 0.18 eV from measured ones on average, or 21% of their mean depth. Any that it didn't find in the gap (5) count as at its edge. The tests of the method as it's run here weren't blind: the calculation, and our rules for which values count, were refined after results on those cases had been seen, though nothing was fitted to them."}, "values": {"host_band_gap_eV": 2.94, "stable_charges": [1, 0], "transition_levels": [{"charges": "+1/0", "above_valence_band_eV": 1.6, "below_conduction_band_eV": 1.34}], "capture_of_a_carrier": {"charge_before": 0, "captures": "hole", "zero_phonon_line_eV": 1.6, "relaxation_energy_eV": 0.45, "mean_phonon_energy_meV": 24, "huang_rhys_factor": 18.5, "classical_barrier_to_nonradiative_capture_eV": 0.73, "emission_peak_if_radiative_eV": 1.15, "emission_width_at_300_K_eV": 0.37}}}, "DD-RSH-CAM": {"method": {"name": "DD-RSH-CAM supercell at one k-point, with the atoms relaxed from where r²SCAN+rVV10 left them after a search in PBEsol, and corrected for its size, with r²SCAN+rVV10's changes of energy in a larger supercell of 96 atoms", "program": "Our DFT code, after the semilocal runs in VASP 6.6.1, with our own scripts for the search, the relaxations and the size correction", "known_error": "As it's run here, against 42 measured levels of 3d metals on a site (19 in Si or Ge), this method was 0.23 eV off on average, or 19% of the gap (89% at worst), where guessing mid-gap is 24% off. Any that it didn't find in the gap (7) count as at its edge. That missed our pass mark, since it often mistook the change from one guest to another. It gave no value for 3 more. As it's run here, 27 levels of 3d metals were 0.44 eV from measured ones on average, or 51% of their mean depth. We count that as a miss. Any that it didn't find in the gap (7) count as at its edge. It gave no value for 3 more, which may be the harder ones. The tests of the method as it's run here weren't blind: the calculation, and our rules for which values count, were refined after results on those cases had been seen, though nothing was fitted to them."}, "values": {"host_band_gap_eV": 3.75, "stable_charges": [1, 0], "transition_levels": [{"charges": "+1/0", "above_valence_band_eV": 1.69, "below_conduction_band_eV": 2.06}], "capture_of_a_carrier": {"charge_before": 1, "captures": "electron", "zero_phonon_line_eV": 2.06, "relaxation_energy_eV": 0.54, "mean_phonon_energy_meV": 26, "huang_rhys_factor": 20.7, "classical_barrier_to_nonradiative_capture_eV": 1.08, "emission_peak_if_radiative_eV": 1.53, "emission_width_at_300_K_eV": 0.41}}}}, "formation_energy_from_the_elements_in_mid_gap": {"about": "The guest comes from its element at 0 K, and any atom that it replaces returns to its own, so no compound limits their chemical potentials. The Fermi level is in the middle of HSE06's gap, and each method has its own lowest charge there. The elements have r²SCAN's structures and magnetic orders in each method, but for weak moments and moves worth under 0.05 eV, and any change that r²SCAN found in a larger supercell is added in each. Unless it's noted otherwise, the r²SCAN and rev-vdW-DF2 values are VASP's, shifted by our DFT code's difference from it on single points in r²SCAN. The HSE06 value comes from the same code and supercells as its levels, with no dispersion forces. The rev-vdW-DF2 value comes from single points in VASP on r²SCAN's structures and spins, at each charge within 0.5 eV of the lowest in r²SCAN. HSE06's and rev-vdW-DF2's formation energies haven't been checked against measurements. HSE06's value rests on elemental V, and a hybrid is poorly suited to a metal with partly filled d bands.", "r²SCAN+rVV10": {"program": "VASP, shifted towards our DFT code", "charge": 1, "energy_eV": 1.64}, "HSE06": {"program": "our DFT code", "charge": 1, "energy_eV": 0.84, "by_charge_with_fermi_level_at_valence_band_top_eV": {"+1": -0.63, "0": 0.97}}, "rev-vdW-DF2": {"program": "VASP, shifted towards our DFT code", "charge": 1, "energy_eV": 2.07}, "agreement": {"on_the_sign": "they agree", "spread_eV": 1.23, "spread_as_percent_of_the_mean_size": 81}}, "explaining_quantities": {"about": "These are for the first supercell, and the charges that came out stable, except those whose energy is only an estimate. Each functional relaxes from the last one's structure, and stops once it's predicted to gain under 8 meV more (16 in r²SCAN, after its first step), so distances may be a few hundredths of an Å off its own minimum, or still the last one's. One k-point can split bonds that should be equal, by as much as 6% for a soft centre in a narrow gap, and so a splitting of that size doesn't show a real distortion. A guest's move off its site may be false too. Orbitals are Kohn–Sham ones at the supercell's one k-point, which misses the band edges, and count from that functional's own valence-band top with no correction for the cell's charge, so they aren't transition levels. The nearest atoms needn't all be bonded.", "host_band_edges_on_r²SCAN+rVV10's_structure_with_the_mean_potentials_aligned": {"r²SCAN+rVV10": {"valence_band_top_eV": 0.0, "conduction_band_bottom_eV": 2.42}, "HSE06": {"valence_band_top_eV": -0.35, "conduction_band_bottom_eV": 2.6}}, "host_static_permittivity_in_r²SCAN_principal_values": [7.8, 8.1, 8.1], "r²SCAN+rVV10": {"moments_and_shares": "within VASP's atomic spheres", "nearest_atoms_of_the_replaced_atom_Å": {"Se": [2.55, 2.55, 2.55, 2.55]}, "by_charge": {"+2": {"nearest_atoms_Å": {"Se": [2.39, 2.39, 2.4, 2.4]}, "guest_off_its_site_Å": 0.01, "largest_move_of_a_host_atom_Å": 0.17, "the_cell's_moment_μB": 1, "moment_on_the_guest_μB": 1.21, "highest_filled_orbital": {"eV": -0.09, "percent_on_the_guest": 51}, "lowest_empty_orbital": {"eV": 0.42, "percent_on_the_guest": 76}}, "+1": {"nearest_atoms_Å": {"Se": [2.47, 2.47, 2.47, 2.47]}, "guest_off_its_site_Å": 0.0, "largest_move_of_a_host_atom_Å": 0.08, "the_cell's_moment_μB": 2, "moment_on_the_guest_μB": 1.94, "highest_filled_orbital": {"eV": 0.12, "percent_on_the_guest": 70}, "lowest_empty_orbital": {"eV": 1.71, "percent_on_the_guest": 79}}, "0": {"nearest_atoms_Å": {"Se": [2.55, 2.55, 2.55, 2.57]}, "guest_off_its_site_Å": 0.14, "largest_move_of_a_host_atom_Å": 0.13, "the_cell's_moment_μB": 3, "moment_on_the_guest_μB": 2.54, "highest_filled_orbital": {"eV": 1.56, "percent_on_the_guest": 80}, "lowest_empty_orbital": {"eV": 2.71, "percent_on_the_guest": 82}}}}, "HSE06": {"moments_and_shares": "Hirshfeld's and Voronoi's, in our DFT code", "nearest_atoms_of_the_replaced_atom_Å": {"Se": [2.54, 2.54, 2.54, 2.54]}, "by_charge": {"+1": {"nearest_atoms_Å": {"Se": [2.43, 2.44, 2.44, 2.44]}, "guest_off_its_site_Å": 0.01, "largest_move_of_a_host_atom_Å": 0.11, "the_cell's_moment_μB": 2, "moment_on_the_guest_μB": 1.95, "highest_filled_orbital": {"eV": -0.26, "percent_on_the_guest": 6}, "lowest_empty_orbital": {"eV": 2.58, "percent_on_the_guest": 64}}, "0": {"nearest_atoms_Å": {"Se": [2.53, 2.53, 2.54, 2.54]}, "guest_off_its_site_Å": 0.13, "largest_move_of_a_host_atom_Å": 0.11, "the_cell's_moment_μB": 3, "moment_on_the_guest_μB": 2.69, "highest_filled_orbital": {"eV": 1.13, "percent_on_the_guest": 60}, "lowest_empty_orbital": {"eV": 3.67, "percent_on_the_guest": 52}}}}, "DD-RSH-CAM": {"moments_and_shares": "Hirshfeld's and Voronoi's, in our DFT code", "nearest_atoms_of_the_replaced_atom_Å": {"Se": [2.54, 2.54, 2.54, 2.54]}, "by_charge": {"+1": {"nearest_atoms_Å": {"Se": [2.45, 2.45, 2.45, 2.45]}, "guest_off_its_site_Å": 0.0, "largest_move_of_a_host_atom_Å": 0.09, "the_cell's_moment_μB": 2, "moment_on_the_guest_μB": 1.98, "highest_filled_orbital": {"eV": -0.3, "percent_on_the_guest": 0}, "lowest_empty_orbital": {"eV": 3.57, "percent_on_the_guest": 63}}, "0": {"nearest_atoms_Å": {"Se": [2.57, 2.57, 2.57, 2.58]}, "guest_off_its_site_Å": 0.12, "largest_move_of_a_host_atom_Å": 0.16, "the_cell's_moment_μB": 3, "moment_on_the_guest_μB": 2.77, "highest_filled_orbital": {"eV": 0.46, "percent_on_the_guest": 40}, "lowest_empty_orbital": {"eV": 4.72, "percent_on_the_guest": 14}}}}}, "structure": {"host": {"relaxed_in": "r²SCAN+rVV10", "relaxed_by": "our DFT code", "cell": {"a": 4.081, "c": 5.816}, "sites": [["Mg", "1a", 0, 0, 0], ["Zn", "1c", 0.5, 0.5, 0.5], ["Se", "2g", 0, 0.5, 0.2628]], "starting_structure": "an ordered model of a disordered alloy, made by putting other elements into a structure from the Materials Project or the Crystallography Open Database and relaxing it with the learned potential PET-OMat"}, "defect_in_r²SCAN+rVV10": {"supercell_vectors_Å": [[-4.081, -8.161, -5.816], [4.081, -8.161, 5.816], [-8.161, 4.081, 5.816]], "the_16_nearest_atoms_from_the_guest_by_charge_Å": {"+2": [["Se", -1.88, 0.0, -1.48], ["Se", 1.89, 0.01, -1.47], ["Se", 0.01, -1.9, 1.45], ["Se", -0.01, 1.89, 1.47], ["Mg", -4.06, 0.02, 0.05], ["Mg", 4.08, -0.01, 0.03], ["Mg", 0.01, 4.1, -0.03], ["Mg", -0.01, -4.11, -0.05], ["Zn", 2.14, 1.99, 2.92], ["Zn", -2.13, -2.03, 2.91], ["Zn", 2.01, -2.13, -2.93], ["Zn", 2.15, -2.01, 2.93], ["Zn", -1.99, 2.15, -2.96], ["Zn", -2.14, 2.01, 2.95], ["Zn", 2.03, 2.16, -2.92], ["Zn", -2.0, -2.15, -2.96]], "+1": [["Se", 1.97, -0.01, -1.48], ["Se", 0.0, -1.98, 1.47], ["Se", -1.97, 0.0, -1.49], ["Se", -0.01, 1.98, 1.48], ["Mg", -4.08, 0.01, 0.03], ["Mg", 4.09, -0.01, 0.02], ["Zn", 2.08, 2.01, 2.91], ["Zn", 2.08, -2.01, 2.91], ["Mg", 0.0, 4.11, -0.02], ["Mg", -0.01, -4.11, -0.03], ["Zn", -2.08, -2.03, 2.91], ["Zn", 2.02, 2.08, -2.91], ["Zn", 2.01, -2.09, -2.92], ["Zn", -2.09, 2.01, 2.92], ["Zn", -2.01, 2.09, -2.92], ["Zn", -2.01, -2.09, -2.93]], "0": [["Se", -1.97, -0.02, -1.61], ["Se", 0.18, -2.0, 1.57], ["Se", 0.19, 1.99, 1.59], ["Se", 2.11, -0.01, -1.47], ["Mg", -3.95, -0.01, 0.02], ["Mg", 0.15, 4.02, 0.03], ["Zn", -1.89, 2.02, 2.94], ["Zn", -1.89, -2.04, 2.92], ["Mg", 0.13, -4.04, 0.02], ["Zn", -1.91, 2.06, -2.94], ["Zn", -1.91, -2.09, -2.95], ["Zn", 2.16, 2.02, -2.88], ["Zn", 2.16, -2.04, -2.89], ["Mg", 4.17, -0.01, 0.04], ["Zn", 2.2, -2.04, 2.98], ["Zn", 2.21, 2.03, 2.98]]}}}, "notes": {"on all the methods": ["Charges from +3 to −3 were calculated, in a supercell of 48 atoms whose images lie 10.8 Å apart. There, at one mean-value k-point, away from Γ, VASP relaxed 60 defect structures with PBEsol, and then, with r²SCAN+rVV10, the best at each charge that the defect held. A relaxation stops, often at its first step in the second functional, once it is predicted to gain under 4 meV more in the first or 8 meV in the second (16 after its first step), and that gain is counted. One that runs out of steps may have up to 50 meV left. The size correction (after Kumagai and Oba) uses a static permittivity of 7.8 to 8.1 by axis. Of the structures in PBEsol, 28 began from random distortions, at charges of +3, +2, +1, 0 and −1. Where PBEsol left other forms near the best there, the lowest few were relaxed in r²SCAN+rVV10 too. That stage found no clearly lower state that is counted.", "Only the nearest neighbours are listed, so longer bonds may be left out.", "Every value leaves out spin–orbit coupling, which in r²SCAN+rVV10 narrows the host's gap by 0.12 eV (5%).", "The host was relaxed with its symmetry kept. On a coarser k-mesh that both codes took, VASP's gap with the supercell's PAW files differs from our DFT code's in HSE06 by −0.015 eV (−0.5%), and in DD-RSH-CAM by −0.023 eV (−0.6%).", "DD-RSH-CAM's share of exact exchange comes from the electronic permittivity in r²SCAN, and wasn't made self-consistent. Fitted to the screening in the random-phase approximation on r²SCAN's bands, its inverse range is 1.19 Å⁻¹.", "The search can still miss a lower structure. In 91 settled defects of a random sample, twelve further random starting structures at each charge that they held lowered the least energy at some Fermi level by over 0.1 eV in 11, in r²SCAN's first supercell. The median of those falls was 0.4 eV (17% of the gap), and the largest 1.9 eV. Counting unstable charges too, 27 of 424 states fell by over 0.1 eV. This record's values include no such further random structures.", "To scale any error here, 0.1 eV is 3.4% of this crystal's gap in HSE06. The tests and other runs of ours that the methods' notes cite mostly used earlier builds of the programs."], "on r²SCAN+rVV10": ["Aligned by the mean electrostatic potential, HSE06's valence-band top lies 0.35 eV below r²SCAN+rVV10's, and its conduction-band bottom 0.18 eV above r²SCAN+rVV10's, whose gap is 2.42 eV with the supercell's settings. Unless it is said below, a deep level stays put while those edges move, so its depth changes by that edge's shift.", "With r²SCAN+rVV10, VASP also relaxed the states that are stable or nearly so in a larger supercell, of 96 atoms whose images lie 14.2 Å apart, and corrected them likewise. That changed their energies by −0.01 eV at +2, 0.00 eV at +1 and +0.02 eV at 0. The results include those changes, while the structures and the relaxation that follows a capture are the first cell's. Any other charge takes the change of the nearest one that was repeated. Counting from the valence-band top, the first cell alone gave (+2/+1) at 0.06 eV; (+1/0) at 1.78 eV.", "No negative state was found to be stable in the gap (though the crossing (0/−1) lies only 0.41 eV inside the conduction band).", "At a charge of +2, with one unpaired electron and 81% of the atoms' spin on one V, it has 4 Se at 2.39 Å, where Mg had 4 Se at 2.55 Å. At a charge of +1, with two unpaired electrons and 91% of the atoms' spin on one V, it has 4 Se at 2.47 Å, where Mg had 4 Se at 2.55 Å. At a charge of 0, with three unpaired electrons and 95% of the atoms' spin on one V, it has 4 Se at 2.56 Å, where Mg had 4 Se at 2.55 Å.", "These energies put the crystal 29 meV per atom above its competing phases of other formulas, which is within the functional's error, so it is taken as level with them, which narrows the chemical potentials' range or fixes them.", "Of that relaxation, 0.13 eV is the correction for the cell's size, mostly for the ions' polarisation beyond it. The motion and its forces are only those within the cell. By the forces that set off that motion, the phonons' mean energy is 23 meV, and so the Huang–Rhys factor is 20. That makes the band 0.25 eV wide at half its height in the cold, and 0.38 eV at 300 K. The two states' parabolas cross 0.94 eV up, which is the classical barrier to capture without light. Any error in HSE06's gap passes into these energies. Stiff modes rule the phonons' mean energy, so the Huang–Rhys factor is a lower bound. This isn't the light of a transition within V's own d or f shells, which wasn't calculated. In our tests of an earlier version of this method in GaN, emission peaks were 0.15 to 0.9 eV too low, or 4 to 26% of its gap.", "Where V has a partly filled d or f shell, its levels are less sure, since r²SCAN misplaces such a shell. That near the valence-band top, and at so high a charge, (+2/+1) may not lie in the gap at all, given the error of the correction for the cell's size.", "With the Fermi level at the valence-band top, the formation energy is 8.76 eV at a charge of −2. By these runs that charge is never stable, and in a larger cell the defect may not keep it.", "No formation energy is given at a charge of −3, where the spin that lay lowest in PBEsol had some of its charge in a band, so that the one that was kept may be an excited state.", "With the Fermi level less than 0.62 eV above the valence-band top its energy is below zero, so it would form until it had pushed the Fermi level back.", "At a charge of +3, where it isn't stable, the last carriers may be the band's own, which only so small a cell holds near the defect. The size correction reaches 1.8 eV in the first supercell, so the energy at a charge of +3 is less sure. The level (+2/+1) lies inside r²SCAN's own valence band, and would leave the gap if it moved with that edge to HSE06's. HSE06 often makes so wide a gap too narrow, by a few tenths of an eV or, in the widest, by over 2 eV, so levels may lie further from one edge or both than is given, and one just inside the true gap may be missed. The edges' error also passes into the formation energies of charged states, and of those with a shallow or localised carrier.", "The chemical potentials rest on energies at 0 K in r²SCAN+rVV10, by our DFT code, of the elements, the host and any competing phases, each relaxed within its symmetry and searched for lower magnetic states in small cells. Those phases were picked from lists of known and predicted crystals by earlier calculations and learned potentials' estimates, so one may have been missed. Unmeasured cells that seem to be only the host with a little of the guest weren't counted.", "The formation energy depends only on the difference between the two chemical potentials, and other pairs may give the same."], "on HSE06": ["Our DFT code then relaxed the perfect cell and eight of the defect's structures in HSE06, on the same lattice but without dispersion forces. The perfect cell's atoms moved by up to 0.01 Å, which gained 0.00 eV, and the defect's structures were given the same moves beforehand. The valence-band top and the gap of 2.94 eV are HSE06's by our DFT code for the crystal's own cell, whose atoms were relaxed likewise, but on a k-mesh and with its symmetry kept. That hardly changed the gap.", "At each structure's end our DFT code searched for a lower electronic state, with the net spin free. The atoms were held in that search, so it can miss a state that is lower only once they have moved. For the states that count it found none more than 0.03 eV lower.", "With r²SCAN+rVV10, VASP also relaxed the states that are stable or nearly so in a larger supercell, of 96 atoms whose images lie 14.2 Å apart, and corrected them likewise. That changed their energies by −0.01 eV at +2, 0.00 eV at +1 and +0.02 eV at 0. HSE06 wasn't run in that cell, and its energies at those charges are given the same changes. Any other charge takes the change of the nearest one that was repeated.", "As the Fermi level rises through the gap, the defect's charge goes from +1 to 0. (+1/0) lies 1.60 eV above the valence-band top and 1.34 eV below the conduction-band bottom. No negative state was found to be stable in the gap.", "At a charge of +1, with two unpaired electrons and 96% of the atoms' spin on one V, it has 4 Se at 2.44 Å, where Mg had 4 Se at 2.55 Å. At a charge of 0, with three unpaired electrons and 90% of the atoms' spin on one V, it has 4 Se at 2.54 Å, where Mg had 4 Se at 2.55 Å.", "In HSE06 some of the charge is in a band at a charge of −3, so that state is left out.", "The defect's own relaxation in HSE06 gained 0.05 eV at +3, 0.02 eV at +2, 0.01 eV at +1, 0.01 eV at 0, 0.01 eV at −1 and 0.02 eV at −2.", "At a charge of 0 the defect can capture a hole from the valence-band top, which frees 1.60 eV. The atoms then move, by 3.2 amu^½ Å in mass-weighted distance, and give 0.45 eV to phonons, so the emission peaks at 1.15 eV. Of that relaxation, 0.13 eV is the correction for the cell's size, mostly for the ions' polarisation beyond it. The motion and its forces are only those within the cell. By the forces that set off that motion, the phonons' mean energy is 24 meV, and so the Huang–Rhys factor is 19. That makes the band 0.25 eV wide at half its height in the cold, and 0.37 eV at 300 K. The two states' parabolas cross 0.73 eV up, which is the classical barrier to capture without light. Any error in HSE06's gap passes into these energies. Stiff modes rule the phonons' mean energy, so the Huang–Rhys factor is a lower bound. This isn't the light of a transition within V's own d or f shells, which wasn't calculated. This hybrid's light, as it's calculated here, wasn't checked against measurement.", "Where V has a partly filled d or f shell, its levels are less sure, since its starting structures and spins come from semilocal functionals, and a hybrid too can misplace such a shell.", "HSE06 often makes so wide a gap too narrow, by a few tenths of an eV or, in the widest, by over 2 eV, so levels may lie further from one edge or both than is given, and one just inside the true gap may be missed."], "on DD-RSH-CAM": ["Our DFT code then relaxed the perfect cell and eight of the defect's structures in DD-RSH-CAM, on the same lattice but without dispersion forces. The perfect cell's atoms moved by up to 0.02 Å, which gained 0.04 eV, and the defect's structures were given the same moves beforehand. The valence-band top and the gap of 3.75 eV are DD-RSH-CAM's by our DFT code for the crystal's own cell, whose atoms were relaxed likewise, but on a k-mesh and with its symmetry kept. That widened the gap by 0.01 eV. DD-RSH-CAM's share of exact exchange falls from 100% at short range to 19% at long range, which is the inverse of the crystal's electronic permittivity, and is half way between at 0.4 Å.", "At each structure's end our DFT code searched for a lower electronic state, with the net spin free. The atoms were held in that search, so it can miss a state that is lower only once they have moved. At a charge of −2 the state that counts is that search's, with three unpaired electrons, and lies 0.19 eV below the state with five unpaired electrons from which the search began, which is part of its gain on relaxing.", "With r²SCAN+rVV10, VASP also relaxed the states that are stable or nearly so in a larger supercell, of 96 atoms whose images lie 14.2 Å apart, and corrected them likewise. That changed their energies by −0.01 eV at +2, 0.00 eV at +1 and +0.02 eV at 0. DD-RSH-CAM wasn't run in that cell, and its energies at those charges are given the same changes. Any other charge takes the change of the nearest one that was repeated.", "As the Fermi level rises through the gap, the defect's charge goes from +1 to 0. (+1/0) lies 1.69 eV above the valence-band top and 2.06 eV below the conduction-band bottom. No negative state was found to be stable in the gap.", "That puts (+2/+1) 2.87 eV and (+1/0) 1.15 eV below HSE06's conduction-band bottom.", "At a charge of +1, with two unpaired electrons and 97% of the atoms' spin on one V, it has 4 Se at 2.45 Å, where Mg had 4 Se at 2.54 Å. At a charge of 0, with three unpaired electrons and 92% of the atoms' spin on one V, it has 4 Se at 2.57 Å, where Mg had 4 Se at 2.54 Å.", "In DD-RSH-CAM some of the charge is in a band at a charge of −3, so that state is left out.", "The defect's own relaxation in DD-RSH-CAM gained 0.07 eV at +3, 0.01 eV at +2, 0.00 eV at +1, 0.02 eV at 0, 0.14 eV at −1 and 0.26 eV at −2.", "At a charge of +1 the defect can capture an electron from the conduction-band bottom, which frees 2.06 eV. The atoms then move, by 3.4 amu^½ Å in mass-weighted distance, and give 0.54 eV to phonons, so the emission peaks at 1.53 eV. Of that relaxation, 0.13 eV is the correction for the cell's size, mostly for the ions' polarisation beyond it. The motion and its forces are only those within the cell. By the forces that set off that motion, the phonons' mean energy is 26 meV, and so the Huang–Rhys factor is 21. That makes the band 0.28 eV wide at half its height in the cold, and 0.41 eV at 300 K. The two states' parabolas cross 1.1 eV up, which is the classical barrier to capture without light. Any error in DD-RSH-CAM's gap passes into these energies. Stiff modes rule the phonons' mean energy, so the Huang–Rhys factor is a lower bound. This isn't the light of a transition within V's own d or f shells, which wasn't calculated. This hybrid's light, as it's calculated here, wasn't checked against measurement.", "Where V has a partly filled d or f shell, its levels are less sure, since its starting structures and spins come from semilocal functionals, and a hybrid too can misplace such a shell."]}, "run_times": ["HSE06 single point, with a search for lower states, in our DFT code, 2 runs (48 atoms): 156 to 294 s each on 8 vCPUs (AMD EPYC).", "HSE06 relaxation, with a search for lower states, in our DFT code, 9 runs (48 atoms): 118 to 2,515 s each on 8 vCPUs (AMD EPYC, Intel Xeon).", "HSE06 band edges of the host in our DFT code, 2 runs (4 atoms): 14 to 16 s each on 16 vCPUs (Intel Xeon).", "HSE06 relaxation of the host's own cell in our DFT code (4 atoms): 27 s on 8 vCPUs (Intel Xeon).", "DD-RSH-CAM single point, with a search for lower states, in our DFT code, 2 runs (48 atoms): 290 to 1,174 s each on 8 vCPUs (AMD EPYC).", "DD-RSH-CAM relaxation, with a search for lower states, in our DFT code, 11 runs (48 atoms): 184 to 5,953 s each on 8 vCPUs (AMD EPYC, Intel Xeon).", "DD-RSH-CAM band edges of the host in our DFT code, 2 runs (4 atoms): 7 to 30 s each on 16 vCPUs (AMD EPYC, Intel Xeon).", "DD-RSH-CAM relaxation of the host's own cell in our DFT code (4 atoms): 16 s on 8 vCPUs (Intel Xeon).", "HSE06 single point of a reference in our DFT code, 2 runs (1 to 2 atoms): 14 to 19 s each on 8 vCPUs (AMD EPYC).", "r²SCAN+rVV10 single point, with a search for lower states, in our DFT code, 4 runs (48 atoms): 41 to 253 s each on 8 vCPUs (AMD EPYC, Intel Xeon).", "r²SCAN+rVV10 single point of a reference in our DFT code, 2 runs (1 to 2 atoms): 3 to 5 s each on 8 vCPUs (AMD EPYC, Intel Xeon)."]}